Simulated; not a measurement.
{"formula": "Hg5Te4Se", "space_group": "R3m", "property": "surface energy and work function", "of": {"face": "(0 0 0 1)", "terminations": ["Hg, with Se at 0.73 Å beneath it as cut", "Te, with Hg at 0.98 Å, Te at 3.80 Å, Hg at 4.79 Å, Te at 7.60 Å, Hg at 8.59 Å and Te at 11.40 Å beneath it as cut"]}, "method": {"name": "r²SCAN+rVV10 on a slab", "program": "dft", "known_error": "In our r²SCAN tests, work functions were 0.2 eV too low on average and up to 0.7 (37 faces of 16 crystals), and five elements' mean surface energies within 21% of measurement; compounds' are untested."}, "notes": ["The surface stress is rough: in our test on one face of a metal, it went from 0.8 to 1.9 N/m with the mesh and the thickness.", "The cut breaks 5.5 Hg–Te (2.84 Å) bonds per nm², for the two new faces together.", "The slab's two sides differ, so its energy and stress are their means, and any pair of numbers is in the order of the terminations.", "The slab is bare and stoichiometric. A learned potential (PET-OMat) chose its cut and starting positions, from which r²SCAN+rVV10 relaxed it, with its middle held. A reconstruction may have been missed, and no other thickness was tried.", "The values leave out spin–orbit coupling."], "caution": "The crystal's structure or ground state is in some doubt; see the notes after the results.", "values": {"mean_surface_energy_J_per_m2": 0.48, "work_function_eV": [3.81, 6.01], "mean_tensile_surface_stress_averaged_over_directions_N_per_m": -0.2, "outer_atoms_move_out_from_slab_middle_A": [{"Hg": -0.65}, {"Te": 0.02}]}, "structure": {"cell": {"a": 4.564, "c": 55.823}, "sites": [["Hg", "3a", 0, 0, 0], ["Hg", "3a", 0, 0, 0.1968], ["Hg", "3a", 0, 0, 0.3942], ["Hg", "3a", 0, 0, 0.5983], ["Hg", "3a", 0, 0, 0.7953], ["Te", "3a", 0, 0, 0.1464], ["Te", "3a", 0, 0, 0.5478], ["Te", "3a", 0, 0, 0.7449], ["Te", "3a", 0, 0, 0.9492], ["Se", "3a", 0, 0, 0.3464]], "relaxed_in": "r²SCAN+rVV10", "starting_structure": "a calculated one from the Alexandria database", "slab": {"atoms": 10, "thickness_A": 18.6, "surface_cell": {"a": 4.56, "b": 4.56, "gamma": 120.0}}}, "ground_state": {"method": "r²SCAN+rVV10", "program": "dft", "energy_above_hull_meV_per_atom": 14, "magnetic_order": "none"}, "notes_on_the_results": {"notes": ["The remaining notes are on the crystal's structure and ground state.", "The ground state's bands, in r²SCAN+rVV10, touch or overlap only slightly, and that functional can close a real gap."]}, "run_times": {"this_property": ["The learned potential PET-OMat, first guess at the structure, which DFT may not use (10 atoms): 12 s on 4 vCPUs (AMD EPYC).", "The learned potential PET-OMat, screening and relaxations of candidate slabs, 3 runs (at most 112 atoms): from 29 s (1 face) to 4.0 min (14 faces) on 16 vCPUs, summing to 6.8 min.", "r²SCAN+rVV10 relaxation in a fixed cell (50 atoms, 10 k-points, cell with vacuum, 4 steps): 7 s on one H100 GPU.", "r²SCAN+rVV10 relaxation in a fixed cell, 3 runs (cell with vacuum): from 18 s (10 atoms, 64 k-points, 6 steps) to 16 min (60 atoms, 8 k-points, 21 steps) on 16 vCPUs (AMD EPYC), summing to 21 min.", "r²SCAN+rVV10 single point, 5 runs: from 33 s (10 atoms, 576 k-points) to 4.9 min (60 atoms, 18 k-points, cell with vacuum) on 16 vCPUs (AMD EPYC), summing to 16 min.", "r²SCAN+rVV10 single point, 2 runs (10 atoms): 47 s (144 k-points, cell with vacuum) and 21 min (609 k-points) on 4 vCPUs (AMD EPYC).", "r²SCAN+rVV10 single point with band energies (50 atoms, 21 k-points, bands at 11 k-points, cell with vacuum): 10 s on one H100 GPU.", "r²SCAN+rVV10 single point with band energies, 2 runs (60 atoms, 18 k-points, bands at 10 k-points, cell with vacuum): 5.4 to 6.1 min each on 16 vCPUs (AMD EPYC).", "Together these used 16 vCPU-hours and 17 s of an H100.", "These runs were for 4 cuts of its faces together."]}}